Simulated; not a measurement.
{"formula": "Sc2MgAu4In", "space_group": "R-3m", "property": "orbital make-up of the electronic states", "method": {"name": "r²SCAN, with Löwdin's projections of the states", "program": "our DFT code", "known_error": "In our tests on 61 crystals, our DFT code and VASP agreed within 0.05 eV on a centre and 1 point on a share nine times in ten, but another choice of orbitals often changes a share by 10 to 60% of itself, and typically moves a centre by 0.1 eV, or by 0.3 for an early metal's d and 0.7 for a metal's p."}, "notes": ["Our DFT code projects the states on free atoms' orbitals, made orthogonal by Löwdin's method, and our own script averages over energy, so counts and shares are approximate.", "A shell's centre is the mean energy of the middle 80% of its filled states, over all its element's atoms, and its marks are the means around their 10% and 90% points. Its count includes its share of the bonds, so a formally empty shell has one too.", "Energies are from the Fermi level, and states are counted down to −12 eV, or −17 for Sc 3d, In 5s and In 5p. A shell may have gaps between its marks, so its centre is a mean and needn't be a level. Weight in a distant band can pull a mark far out, and the centre too.", "Densities of states are of both spins, and are converged to about 5%, except beside narrow peaks and in dips. Those at the Fermi level are averaged over about 0.1 eV, so beside a steep edge they take in its tail.", "The rest of the states lies in shells that aren't named, such as most elements' outer s, or in no orbital, as between the atoms. Most metals' empty p shells aren't projected on, so their neighbours' counts and shares take in part of that weight.", "The d shell of Sc is wide enough to take in part of the neighbours' states, so its weight in the filled states and at the Fermi level can be too high.", "These states are calculated without spin–orbit coupling, which would split Au 5d and In 5p."], "values": {"filled_shells": {"Sc 3d": {"electrons_per_atom": 2.0, "centre_eV": -2.52, "lower_mark_eV": -6.0, "upper_mark_eV": -0.3}, "Au 5d": {"electrons_per_atom": 9.7, "centre_eV": -5.09, "lower_mark_eV": -6.0, "upper_mark_eV": -3.9}, "In 5s": {"electrons_per_atom": 1.3, "centre_eV": -6.1, "lower_mark_eV": -8.7, "upper_mark_eV": -1.7}, "In 5p": {"electrons_per_atom": 2.8, "centre_eV": -3.32, "lower_mark_eV": -6.7, "upper_mark_eV": -0.5}}, "states_at_the_fermi_level_per_eV_per_atom": 0.42, "mean_states_per_eV_per_atom_in_ranges_from_the_fermi_level": {"−1.5 to 0 eV": 0.41, "−0.3 to 0 eV": 0.4, "0 to 0.3 eV": 0.52, "0 to 1.5 eV": 0.39}, "shares_at_the_fermi_level_percent": {"Sc 3d": 52, "In 5p": 12, "Au 5d": 9, "In 5s": 1, "the rest": 26}, "states_at_the_fermi_level_per_eV_per_atom_of_its_element": {"Sc 3d": 0.87, "Au 5d": 0.075, "In 5s": 0.028, "In 5p": 0.41}}, "structure": {"cell": {"a": 4.726, "c": 23.285}, "sites": [["Sc", "6c", 0, 0, 0.2482], ["Mg", "3a", 0, 0, 0], ["Au", "6c", 0, 0, 0.1198], ["Au", "6c", 0, 0, 0.3703], ["In", "3b", 0, 0, 0.5]], "relaxed_in": "r²SCAN", "starting_structure": "a calculated one from the Alexandria database"}, "ground_state": {"method": "r²SCAN", "program": "our DFT code", "energy_above_hull_meV_per_atom": 17, "magnetic_order": "none"}, "notes_on_the_results": {"notes": ["Within 1.5 eV of the Fermi level the density of states, per eV and atom and averaged over about 0.1 eV, is highest (0.59) at the upper end of that range. Within 1.5 eV of the Fermi level it is lowest (0.28) at +0.70 eV."]}, "run_times": {"this_property": ["Our DFT code, r²SCAN single point with density of states (8 atoms, 9×9×9 k-mesh, 16×16×16 k-mesh for the density of states): 24 s on 16 vCPUs (AMD EPYC)."]}}